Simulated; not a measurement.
{"formula": "Sr2YPt4Ga3", "space_group": "P-4m2", "property": "optical response and colour of a metal", "method": {"name": "r²SCAN", "program": "dft", "known_error": "In our tests on 21 metals, its reflectance near 633 nm missed the measured one by 4 percentage points in the median, but by 19 to 28 in copper, TiN and AuAl₂, and in an earlier test by 38 in VN."}, "notes": ["The spectrum is that of independent particles, without local fields or spin–orbit coupling. The free electrons' damping isn't calculated, but taken as 0.1 eV. The transitions between bands are smeared by 0.1 eV, and their lifetimes, which would smooth peaks and dips, are left out.", "A reflectance is a flat surface's at normal incidence, and the colour is that of its mirror reflection in daylight. They and ε are means over polarisations. The film is free-standing and has that mean ε, and the sunlight is AM1.5G. The sphere is far smaller than the wavelength, and a value for a range is a mean over photon energy.", "The lowest plasmon is taken as the first energy at which ε₁ rises through zero with an ε₂ under 2, or under 5 if that zero is sharp. The strongest peak of energy loss can lie far higher. Over 8 eV ε₁ often grazes zero, so the plasmon can be many eV wide, and another zero could have counted. Its energy hasn't been tested against measurement."], "structure": {"cell": {"a": 4.371, "c": 11.115}, "sites": [["Sr", "2g", 0, 0.5, 0.2723], ["Y", "1a", 0, 0, 0], ["Pt", "1c", 0.5, 0.5, 0.5], ["Pt", "1d", 0, 0, 0.5], ["Pt", "2g", 0, 0.5, 0.8455], ["Ga", "1b", 0.5, 0.5, 0], ["Ga", "2g", 0, 0.5, 0.6168]], "relaxed_in": "r²SCAN", "starting_structure": "a calculated one from the Alexandria database"}, "values": {"unscreened_plasma_energy_of_free_electrons_eV": 3.66, "least_unscreened_plasma_energy_over_polarisations_eV": 2.37, "polarisation_of_plasmon_and_onset": "across c", "lowest_plasmon_eV": 12.96, "interband_onset_eV": null, "reflectance_percent": {"450 nm": 47, "550 nm": 46, "633 nm": 54, "650 nm": 56}, "permittivity_at_633_nm": {"ε1": -5.9, "ε2": 11}, "interband_ε2": {"0.5 eV": 56, "0.75 eV": 47, "1 eV": 29, "1.25 eV": 23, "1.5 eV": 21, "2 eV": 10, "3 eV": 8.3, "5 eV": 6.5}, "plasmonic_quality_−ε1/ε2_at_633_nm": 0.53, "colour_CIELAB": {"L*": 75, "a*": 4, "b*": 1, "C*": 4}, "sunlight_absorbed_by_an_opaque_piece_percent": 42, "daylight_through_a_10_nm_film_percent": 40, "width_of_hyperbolic_range_eV": 0.0, "absorption_of_a_small_sphere_in_water_um2_per_um3": {"400 to 700 nm": 23, "700 to 1350 nm": 7.2}, "mean_interband_ε2_from_800_to_2500_nm": 34}, "ground_state": {"method": "r²SCAN", "program": "dft", "energy_above_hull_meV_per_atom": 55, "magnetic_order": "none"}, "notes_on_the_results": {"notes": ["The free electrons' plasma energy is 3.66 eV (4.2 across c and 2.4 along c). The plasmon is given for light polarised across c, where the crystal conducts best. That polarisation's ε₁ first rises through zero at 2.05 eV, but with an ε₂ of 8.9 that is too damped to count as a plasmon. The lowest zero that is sharp, or has little loss, is the plasmon at 12.96 eV.", "Up to 8 eV, the mean ε₂ of the transitions between bands has local peaks of 12 at 2.6 eV and 8.6 at 4.4 eV. For light polarised across c, the ε₂ of the transitions between bands is already over 1 at 0.3 eV, the lowest energy that is looked at, so no onset is given. A clear window, in which it stays under 1 just above the plasmon, is looked for only where the plasmon lies under 5 eV.", "At 633 nm, by axis, ε is −1.3 + 9.6i across c and −15 + 14i along c. Depending on the polarisation, it reflects 45% across c and 73% along c, a contrast of 29 points by the unrounded values.", "The absorption of a small sphere of it in water has no strong, clear peak between 0.5 and 5 eV, but rises to 74 μm² per μm³ by 5 eV. The sphere's plasmon needs ε₁ near −3.5 and a small ε₂.", "From 2.06 eV to 2.63 eV, ε₁ is negative for one polarisation and positive for another, and that is the widest of several such stretches. But to count as hyperbolic it has to be larger in size than ε₂ in both, and no such range is 0.05 eV wide. Within that stretch it comes nearest at 2.40 eV, where ε is 4.1 + 11i across c and −5.9 + 8.1i along c."]}, "run_times": {"this_property": ["r²SCAN single point with independent-particle optics (10 atoms, 294 k-points, 147-point k-mesh for the optics, 172 bands, k·p interpolation between the k-points): 96 s on 4 vCPUs (AMD EPYC)."]}}